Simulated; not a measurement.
{"formula": "Ba2Ni2CuN2", "space_group": "Cmce", "property": "magnetic ground state among collinear orders", "method": {"name": "r²SCAN", "program": "dft", "known_error": "On metals of V to Ni other than oxides and halides in our tests, it told rightly whether a magnet has a net moment or is an antiferromagnet in 82 of 96, made strong magnets' net moments 14% too large on average, and gave moments to 13 of 22 that have no magnetic order. Its competing phases and elements may have used any of our builds. Put on one zero, their energies agreed within 0.13 meV per atom in nine of ten, but about one magnetic run in fifty ended in another state."}, "notes": ["The moments are spins alone, and a site's is that within a sphere whose radius is about 0.4 of its atom's shortest bond.", "Plain r²SCAN's moments in the antiferromagnetic metals that we tested were about right where the measured ones are large, but 1 to 2 μB too high where those are about 2 μB or less. Plain r²SCAN also gives moments, small or large, to many metals that have no magnetic order."], "caution": "Some of these results are doubtful; see the notes after them.", "structure": {"cell": {"a": 7.117, "b": 10.324, "c": 7.498}, "sites": [["Ba", "8f", 0, 0.1669, 0.411], ["Ni", "8e", 0.25, 0.4215, 0.25], ["Cu", "4a", 0, 0, 0], ["N", "8f", 0, 0.0746, 0.768]], "relaxed_in": "r²SCAN", "starting_structure": "a calculated one, made by putting other elements into a structure from the Materials Project or the Crystallography Open Database and relaxing it with the learned potential PET-OMat"}, "values": {"magnetic_order": "antiferromagnetic", "kind_of_order_is_decided_in_this_method": true, "net_moment_μB_per_formula_unit": 0.0, "site_moments_μB": {"Ni": [0.47, -0.47], "N": [0.13, -0.13]}, "list_of_orders": [{"order": "the ground state's order (spins opposed in none of the Ni–Ni pairs at 4.08 Å and all at 5.16 Å)", "energy_meV_per_magnetic_atom": -6.0}, {"order": "spins opposed in half of the Ni–Ni pairs at 4.08 Å and 3/4 at 5.16 Å", "energy_meV_per_magnetic_atom": -5.6}, {"order": "spins opposed in all of the Ni–Ni pairs at 4.08 Å and half at 5.16 Å", "energy_meV_per_magnetic_atom": -4.6}, {"order": "spins opposed in half of the Ni–Ni pairs at 4.08 Å and 1/4 at 5.16 Å (0.4 μB on Ni)", "energy_meV_per_magnetic_atom": -2.0}, {"order": "parallel spins", "energy_meV_per_magnetic_atom": 0}]}, "ground_state": {"method": "r²SCAN", "program": "dft", "energy_above_hull_meV_per_atom": 53}, "notes_on_the_results": {"notes": ["By their coarse meshes of k-points, the list's energies can be several meV off.", "Spins are parallel out to 4.08 Å, and opposed in all of the Ni–Ni pairs at 5.16 Å and in none at 5.42 Å. The spins form (010) layers 1.6 to 3.5 Å apart, two up and two down. The pairs that N bridges at over 140° are Ni–N–Ni at 3.56 Å (171°), all parallel. DFT often gives a metal weak moments that the real one lacks, so this one's may not be real.", "This is the lowest state found from 17 collinear starts. The list's distances and energies, per Ni, are from rougher runs with fewer k-points, on the structure relaxed from parallel spins. With the two compared states relaxed and with the full k-points, this state lies 6.4 meV per Ni below parallel spins. The list leaves out the state without moments, which lies at +11.0.", "Without a U, r²SCAN may turn an insulating nitride with moments into a metal: in our tests HSE06 opened a gap of over 0.3 eV in 12 of 40 such metals."]}}